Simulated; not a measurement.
{"formula": "C15H13ClN2O2S", "space_group": "P-1", "property": "point defect", "of": {"defect": "F on O's site", "site": ["O", "2i", 0.4256, 0.4325, 0.1096]}, "method": {"name": "DD-RSH-CAM supercell at one k-point, with the atoms held where r²SCAN+rVV10 left them after a search in PBEsol, and corrected for its size", "program": "VASP 6.6.1, with our DFT code for the band gap and the permittivities, and pydefect 0.10.1 for the correction", "known_error": "Seventeen donors' levels were 0.19 eV from measured ones on average, but the six deeper than 0.1 eV were 0.4 off and the worst 1.7."}, "notes": ["Charges from +1 to −1 were calculated, in a supercell of 136 atoms whose images lie 11.3 Å apart. There, at one mean-value k-point, away from Γ, VASP relaxed eleven defect structures with PBEsol, and then, with r²SCAN+rVV10, the best at each charge that the defect held. A relaxation stops, often at its first step in the second functional, once it is predicted to gain under 4 meV more in the first or 8 meV in the second, and that gain is counted. One that runs out of steps may have up to 50 meV left. The size correction (after Kumagai and Oba) uses a static permittivity of 2.9 to 4.2 by axis. Of two sites it is on the one that is lowest at a charge of +1, by 1.51 eV in PBEsol. Its other charges were started only there, and on another site its levels may differ.", "Only the nearest neighbours are listed, so longer bonds may be left out.", "In our tests on nine oxides of Zn, Cd or main-group metals, DD-RSH-CAM's gap was always wider than the measured one, by 0.7 eV on average. So this gap may be too wide, and levels may lie nearer one edge or both than is given.", "The remaining notes are on the crystal's structure and ground state.", "In a crystal of molecules, the gap in r²SCAN+rVV10 was typically 35 to 45% narrower than by G₀W₀ in our tests."], "caution": "Some of these results are doubtful; see the notes after them.", "structure": {"cell": {"a": 6.081, "b": 9.97, "c": 11.435, "alpha": 93.91, "beta": 93.88, "gamma": 93.91}, "sites": [["C", "2i", 0.0003, 0.3663, 0.3024], ["C", "2i", 0.001, 0.6531, 0.095], ["C", "2i", 0.0222, 0.7863, 0.2815], ["C", "2i", 0.0585, 0.8861, 0.8179], ["C", "2i", 0.0874, 0.3122, 0.7986], ["C", "2i", 0.1236, 0.2, 0.1644], ["C", "2i", 0.1565, 0.3284, 0.2242], ["C", "2i", 0.1807, 0.7197, 0.6788], ["C", "2i", 0.2041, 0.7128, 0.0706], ["C", "2i", 0.2104, 0.8461, 0.7394], ["C", "2i", 0.2246, 0.8461, 0.2544], ["C", "2i", 0.2447, 0.9888, 0.4296], ["C", "2i", 0.318, 0.8081, 0.1502], ["C", "2i", 0.3467, 0.4242, 0.205], ["C", "2i", 0.3877, 0.405, 0.6821], ["H", "2i", 0.0198, 0.4657, 0.3484], ["H", "2i", 0.0503, 0.1862, 0.6378], ["H", "2i", 0.0921, 0.419, 0.9679], ["H", "2i", 0.0786, 0.9844, 0.8653], ["H", "2i", 0.0845, 0.0281, 0.4081], ["H", "2i", 0.2246, 0.9068, 0.4879], ["H", "2i", 0.2762, 0.6839, -0.0108], ["H", "2i", 0.2967, 0.6883, 0.6161], ["H", "2i", 0.3515, 0.9145, 0.7258], ["H", "2i", 0.3561, 0.0698, 0.4729], ["H", "2i", 0.3705, 0.4806, 0.3828], ["H", "2i", 0.3649, 0.4378, 0.8533], ["H", "2i", 0.4776, 0.8549, 0.1334], ["O", "2i", 0.3418, 0.9443, 0.3256], ["O", "2i", 0.4256, 0.4325, 0.1096], ["N", "2i", 0.2894, 0.3823, 0.7807], ["N", "2i", 0.4265, 0.5045, 0.304], ["S", "2i", 0.3069, 0.341, 0.5452], ["Cl", "2i", 0.3107, 0.1398, 0.0699]], "relaxed_in": "r²SCAN+rVV10", "starting_structure": "a measured one from the Crystallography Open Database"}, "values": {"host_band_gap_eV": 4.51, "stable_charges": [1, 0, -1], "transition_levels": [{"charges": "+1/0", "above_valence_band_eV": 1.67, "below_conduction_band_eV": 2.83}, {"charges": "0/-1", "above_valence_band_eV": 4.18, "below_conduction_band_eV": 0.33}]}, "ground_state": {"method": "r²SCAN+rVV10", "program": "our DFT code", "energy_above_hull_meV_per_atom": 250, "magnetic_order": "none"}, "notes_on_the_results": {"notes": ["VASP then ran DD-RSH-CAM on three of the defect's structures and on the perfect cell, with the atoms held. Those are the states that were stable in r²SCAN or might become so, and the hybrid hasn't tested any other charge. The valence-band top is the perfect cell's highest level, moved by r²SCAN's step from its k-point to the true top, and the gap of 4.5 eV is DD-RSH-CAM's by our DFT code. DD-RSH-CAM's share of exact exchange falls from 100% at short range to 32% at long range, which is the inverse of the crystal's electronic permittivity, and is half way between at 0.4 Å.", "As the Fermi level rises through the gap, the defect's charge goes from +1 to 0, then −1. (+1/0) lies 1.67 eV above the valence-band top and 2.83 eV below the conduction-band bottom. (0/−1) lies 4.18 eV above the valence-band top and 0.33 eV below the conduction-band bottom.", "Counting from the valence-band top, the study from r²SCAN+rVV10's energies, in HSE06's gap of 3.1 eV, has (+1/0) at 0.95 eV; (0/−1) at 3.01 eV. That puts (+1/0) 2.11 eV and (0/−1) 0.05 eV below HSE06's conduction-band bottom.", "At a charge of +1, it has 1 C at 1.33 Å, where O had 1 C at 1.23 Å. At a charge of 0, with one unpaired electron, it has 1 C at 1.36 Å, where O had 1 C at 1.23 Å, and lies 0.3 Å off the site. At a charge of −1, it has 1 C at 1.39 Å, where O had 1 C at 1.23 Å, and lies 0.6 Å off the site.", "At a charge of +1, DD-RSH-CAM leaves a force of 1.9 eV/Å, net of any in the perfect cell, on an atom, so that state might gain up to some tenths of an eV by relaxing."]}, "run_times": {"this_property": ["Our DFT code, r²SCAN DFPT permittivity and Born charges with their ground state (68 atoms, 24 k-points, further k-points of its own for the field's response): 31 s on 16 vCPUs (AMD EPYC).", "Our DFT code, RPA@r²SCAN dielectric matrix at one q-point with its ground state (68 atoms, 2 k-points, 2,871 empty bands, 100 eV screening cutoff): 3.7 min on 16 vCPUs (AMD EPYC).", "Our DFT code, DD-RSH-CAM single point (68 atoms, 16 k-points): 5.0 min on 32 vCPUs (Intel Xeon).", "Our DFT code, DD-RSH-CAM's screened stand-in single point with band energies (68 atoms, 16 k-points, bands at 1 k-point): 12 min on 32 vCPUs (Intel Xeon).", "Our DFT code, r²SCAN single point, 2 runs (68 atoms): 10 s (16 k-points) and 32 s (60 k-points) on 16 vCPUs (Intel Xeon).", "Our DFT code, r²SCAN single point with band energies, 3 runs (68 atoms): from 11 s (32 k-points, bands at 4 k-points) to 22 s (16 k-points, bands at 86 k-points) on 16 vCPUs (AMD EPYC), summing to 47 s.", "Our DFT code, HSE06 single point with band energies (68 atoms, 16 k-points, bands at 1 k-point): 6.8 min on 32 vCPUs (Intel Xeon).", "Our DFT code, r²SCAN DFPT Γ-point phonons, permittivity and Born charges with their ground state (68 atoms, 24 k-points, further k-points of its own for the field's response): 5.5 min on 16 vCPUs (Intel Xeon).", "pydefect, finite-size charge corrections, 12 runs: 2 to 4 s each on 4 vCPUs, summing to 32 s.", "Its runs, timed or not, include those on the perfect crystal, and the semilocal search for the defect's structures."]}}